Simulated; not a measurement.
{"formula": "Ca4CrN4", "space_group": "P-1", "property": "electric field gradients and quadrupole couplings", "method": {"name": "r²SCAN", "program": "dft", "known_error": "In our tests on 74 crystals, none a known magnet or with a U, 83 quadrupole couplings lay typically 10% from the measured ones, but small ones can be far off, and in four salts with nearly degenerate d orbitals Fe's Mössbauer splittings were mostly 1.6 to 3 times too large."}, "notes": ["The gradients are for atoms at rest. Vzz is the tensor's principal value of largest size. A coupling is the size of eQVzz/h, for the isotope's tabulated quadrupole moment Q (Stone, IAEA, INDC(NDS)-0833, 2021). A site's number counts its element's sites in the structure's order.", "The gradients are those of the magnetic state, whose order, uneven filling of the orbitals or slight distortion can give a site a gradient or an asymmetry that the structure's symmetry forbids. Where it makes a site's atoms differ, the largest is given. An NQR line leaves out the hyperfine field of that order, which would split it.", "The remaining notes are on the crystal's structure and ground state.", "r²SCAN can choose the wrong magnetic order, or give one to a crystal that really has none."], "caution": "Some of these results are doubtful; see the notes after them.", "structure": {"cell": {"a": 5.882, "b": 5.997, "c": 8.735, "alpha": 71.63, "beta": 79.55, "gamma": 68.26}, "sites": [["Ca", "2i", 0.2174, 0.4334, 0.3319], ["Ca", "2i", 0.2282, 0.9568, 0.1125], ["Ca", "2i", 0.2685, 0.7807, 0.5229], ["Ca", "2i", 0.2708, 0.5116, 0.9304], ["Cr", "2i", 0.282, 0.1516, 0.7461], ["N", "2i", 0.0293, 0.2936, 0.8896], ["N", "2i", 0.0999, 0.1719, 0.5854], ["N", "2i", 0.4796, 0.8369, 0.853], ["N", "2i", 0.4713, 0.3643, 0.6952]], "relaxed_in": "r²SCAN", "starting_structure": "a calculated one from the Materials Project"}, "values": {"sites": {"Ca1": {"Vzz_1e21_V_per_m2": 2.81, "asymmetry": 0.9, "isotope": "43Ca", "quadrupole_coupling_size_MHz": 2.77, "highest_NQR_line_MHz": 0.541}, "Ca2": {"Vzz_1e21_V_per_m2": 5.44, "asymmetry": 0.44, "isotope": "43Ca", "quadrupole_coupling_size_MHz": 5.37, "highest_NQR_line_MHz": 1.13}, "Ca3": {"Vzz_1e21_V_per_m2": -5.84, "asymmetry": 0.65, "isotope": "43Ca", "quadrupole_coupling_size_MHz": 5.76, "highest_NQR_line_MHz": 1.18}, "Ca4": {"Vzz_1e21_V_per_m2": 6.19, "asymmetry": 0.38, "isotope": "43Ca", "quadrupole_coupling_size_MHz": 6.11, "highest_NQR_line_MHz": 1.29}, "Cr": {"Vzz_1e21_V_per_m2": -2.8, "asymmetry": 0.95, "isotope": "53Cr", "quadrupole_coupling_size_MHz": 10.2, "highest_NQR_line_MHz": 5.8}, "N1": {"Vzz_1e21_V_per_m2": -1.21, "asymmetry": 0.81, "Vzz_axis": "at 87° to its shortest bond (to Cr)", "isotope": "14N", "quadrupole_coupling_size_MHz": 0.6, "highest_NQR_line_MHz": 0.572}, "N2": {"Vzz_1e21_V_per_m2": 1.5, "asymmetry": 0.55, "Vzz_axis": "at 86° to its shortest bond (to Cr)", "isotope": "14N", "quadrupole_coupling_size_MHz": 0.742, "highest_NQR_line_MHz": 0.658}, "N3": {"Vzz_1e21_V_per_m2": -1.18, "asymmetry": 0.53, "Vzz_axis": "at 35° to its shortest bond (to Cr)", "isotope": "14N", "quadrupole_coupling_size_MHz": 0.582, "highest_NQR_line_MHz": 0.513}, "N4": {"Vzz_1e21_V_per_m2": 1.63, "asymmetry": 0.82, "Vzz_axis": "at 34° to its shortest bond (to Cr)", "isotope": "14N", "quadrupole_coupling_size_MHz": 0.808, "highest_NQR_line_MHz": 0.772}}}, "ground_state": {"method": "r²SCAN", "program": "dft", "energy_above_hull_meV_per_atom": 45, "magnetic_order": "antiferromagnetic"}, "notes_on_the_results": {"notes": ["By Löwdin's projections, N1's p orbital along the axis of Vzz holds 1.47 electrons, and the two across it 1.40 each on average; N2's p orbital along the axis of Vzz holds 1.42 electrons, and the two across it 1.43 each on average; N4's p orbital along the axis of Vzz holds 1.38 electrons, and the two across it 1.46 each on average. These counts move charge from anions to cations, so they compare only between sites with like neighbours, and to about 0.03 electron. In our tests an imbalance of under 0.2 electron followed the gradient poorly.", "Where the asymmetry is near 1, Vzz's sign and axis say little.", "The remaining notes are on the crystal's structure and ground state.", "Without a U, the gap in r²SCAN of a compound with moments on an open d shell can be several times too narrow."]}, "run_times": {"this_property": ["r²SCAN single point with electric field gradients (36 atoms, 84 k-points, spin-polarised): 1.8 min on 16 vCPUs (AMD EPYC).", "r²SCAN single point (36 atoms, 84 k-points, spin-polarised): 2.4 min on 16 vCPUs (AMD EPYC).", "Together these used 66 vCPU-minutes."]}}